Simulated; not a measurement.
{"property": "core-level binding energies and their shifts (XPS)", "surface": "bare Pt(111)", "species": "HCl (hydrogen chloride), after a reaction on the surface. It is split into Cl (bonded to the surface's Pt) and H (bonded to the surface's Pt). Within the adsorbate 1 Cl–H bond opened.", "structure_from": "r²SCAN+rVV10 in our DFT code relaxed it, after a search with a learned potential. That search was for the whole adsorbate and met this product on the way, so other products may lie lower, and the barrier to it wasn't calculated. In that functional it lies at -1.29 eV from the clean slab and the free adsorbate.", "series": ["Core levels of the products of the adsorption of the hydrides of Si, P, S and Cl on bare Pt(111), changing the element", "Core levels of the products of the adsorption of the hydrogen halides on bare Pt(111), changing the halogen", "Core levels of the products of the adsorption of chlorinating gases on bare Pt(111), changing the gas", "Core levels of the products of the adsorption of HCl on the close-packed faces of bare metals, changing the metal"], "slab": "The slab was cut from the bulk crystal, with 4 atomic layers. The lowest 2 are held at the bulk's places. Here its cell has 64 Pt, Cl and H in all, on 1.07 nm², which makes 0.94 of the added species per nm².", "definition": "A binding energy is the energy that takes one electron out of that atom's core shell, with the other electrons relaxed and the nuclei held, as in the main line of an X-ray photoelectron spectrum (XPS). It counts from the Fermi level. For a shift from a gas, the clean face's work function is added. A shift is this line less the other, so that a positive one is a higher binding energy. Its initial-state part is the change in the depth of the shell's Kohn–Sham level without a hole, and its final-state part is the rest, which is negative where the hole is better screened. Satellites, multiplets and vibrations are left out.", "method": "Plane-wave PAW DFT in VASP 6.6.1, in r²SCAN, RPBE and PBEsol, all on that one structure, with a cutoff of 450 eV, real-space projectors, Gaussian smearing of 0.15 eV, a Γ-centred 3×3 mesh, and the Coulomb kernel cut off across the vacuum. The PAW files are Pt, Cl_GW and H. Each energy is the difference of two self-consistent total energies, with and without the hole (ΔSCF). The hole is spherical and has no spin, and the rest of the core is frozen. The runs have no spin. The electron goes to the Fermi level. Our own classical correction, for a charge and its mirror image with the calculated dipole, takes out the repulsion of the hole's periodic images. Charges are Bader's, from critic2, and count the hole's own. They're only a rough guide to a shift, since a hole makes its atom's basin swell, and the border between two atoms of one element moves easily. So a species' gain of Bader electrons overstates what the hole draws from the slab, most of all where its atom is bonded to the surface. A bond here is a distance within about 0.4 Å of the sum of two covalent radii.", "scale": "The calculation gives only differences, so each functional is made to match one measured line of each element, which no shift depends on: Cl 2p3/2 at 207.39 eV in HCl gas (as given by Beach, 1985); Pt 4f7/2 at 71.07 eV from the Fermi level in platinum (as given by NIST Technical Note 1289).", "known_errors": "Our lab check was on faces of metals, clean and with atoms or small molecules. r²SCAN missed 19 measured shifts of the substrate's own top atoms by 0.07 eV on average, or 20% of their mean size (RPBE by 0.06 eV and PBEsol by 0.06 eV), and by 0.1 at most, and had the right sign in 15 of the 15 of 0.2 eV or more. It missed 34 binding energies by 0.20 eV on average, or 0.05% (RPBE by 0.26 eV and PBEsol by 0.27 eV), and by 0.7 at most. In a change of those from one species or surface to another it missed by 0.29 eV, or 23% of the changes' mean size. That met our own marks. On the molecules by which we chose the PAW files, r²SCAN's shifts differed on average from those of all-electron PySCF, whose whole core relaxes, by 0.09 eV for Cl (3%; 7 molecules; 0.03 eV in the final-state part alone) and 0.03 eV for Pt (2%; 3 molecules; 0.05 eV in the final-state part alone). In tests on Al, Cu or Ru, a line moved by 0.02 eV on average and 0.07 at most with the holes twice as far apart, at the same coverage (6 holes, in PBEsol); by 0.01 eV on average and 0.02 at most with a finer k-mesh (6 holes, in PBEsol); by 0.04 eV on average and 0.14 at most with a cutoff of 600 eV and exact projectors (6 holes, in r²SCAN). At the top of a tall species the holes' distance moved one by 0.11 eV. No thicker slab of a metal was tested. No shift of a surface species from a free molecule was checked against measurements, and such a one also has the error of the face's vacuum level. The lines are for this coverage, and include the field of the species in the other cells. In three PBEsol tests outside metals, a quarter of the coverage moved a line by 0.14 to 0.37 eV, or 14 to 27% of the species' change to the vacuum level. A line also depends on its structure: bonds 0.02 Å shorter moved one molecule's Hf 4f by 0.22 eV.", "substrate": {"about": "Its own lines are of a hole in a supercell of 64 atoms of the bulk crystal, at the slab's calculated lattice. The scales' crystals have lattices of their own, so even a pure metal's line can differ a little from the one that sets its scale.", "binding_energy_eV": {"Pt 4f7/2": {"r²SCAN": 71.06, "RPBE": 71.06, "PBEsol": 71.06}}, "clean_face's_work_function_eV": {"r²SCAN": 5.79, "RPBE": 5.53, "PBEsol": 5.84}, "work_function_with_the_species_in_r²SCAN_eV": 5.59}, "lines": [{"line": "Cl 2p3/2", "atom": "Cl1", "which_is": "Cl, bonded to 3 Pt of the surface", "atoms_like_it_with_itself": 1, "bond_lengths_ang": {"surface Pt": [2.46, 2.46, 2.47]}, "height_over_the_clean_face's_outermost_heavy_atom_ang": 1.8, "binding_energy_eV": {"r²SCAN": 198.45, "RPBE": 198.55, "PBEsol": 198.6}, "shifts": [{"from": "free HCl's Cl bonded to H", "eV": {"r²SCAN": -3.15, "RPBE": -3.31, "PBEsol": -2.96}, "initial-state_part_in_r²SCAN_eV": 1.73, "final-state_part_in_r²SCAN_eV": -4.88}], "in_r²SCAN": {"bader_charge_without_and_with_the_hole_e": [-0.3, 0.03], "species'_gain_of_bader_electrons_with_the_hole": 0.66, "correction_for_the_hole's_images_already_included_eV": -0.01}}, {"line": "Pt 4f7/2", "atom": "Pt2", "which_is": "surface Pt bonded to 9 Pt, and to Cl of the species", "atoms_like_it_with_itself": 3, "bond_lengths_ang": {"Pt": "2.68 to 2.99", "species Cl": [2.46]}, "height_over_the_clean_face's_outermost_heavy_atom_ang": 0.0, "binding_energy_eV": {"r²SCAN": 70.98, "RPBE": 70.95, "PBEsol": 70.95}, "shifts": [{"from": "the substrate's own line", "eV": {"r²SCAN": -0.08, "RPBE": -0.12, "PBEsol": -0.11}, "initial-state_part_in_r²SCAN_eV": -0.21, "final-state_part_in_r²SCAN_eV": 0.13}], "in_r²SCAN": {"bader_charge_without_and_with_the_hole_e": [0.05, 0.09], "correction_for_the_hole's_images_already_included_eV": 0.0}}, {"line": "Pt 4f7/2", "atom": "Pt3", "which_is": "surface Pt bonded to H and 9 Pt", "atoms_like_it_with_itself": 1, "bond_lengths_ang": {"H": [1.54], "Pt": "2.70 to 2.89"}, "height_over_the_clean_face's_outermost_heavy_atom_ang": 0.2, "binding_energy_eV": {"r²SCAN": 71.66, "RPBE": 71.57, "PBEsol": 71.52}, "shifts": [{"from": "the substrate's own line", "eV": {"r²SCAN": 0.6, "RPBE": 0.51, "PBEsol": 0.46}, "initial-state_part_in_r²SCAN_eV": 0.12, "final-state_part_in_r²SCAN_eV": 0.48}], "in_r²SCAN": {"bader_charge_without_and_with_the_hole_e": [-0.04, -0.03], "correction_for_the_hole's_images_already_included_eV": 0.0}}], "agreement_of_the_functionals": {"shifts_whose_sign_they_agree_on": 2, "shifts_whose_sign_they_disagree_on": 0, "other_shifts_within_0.1_eV_of_zero_in_one_or_more": 1, "their_mean_span": "0.17 eV, or 14% of the shifts' mean size"}, "clean_face's_top_atoms'_binding_energies_in_r²SCAN_eV": ["Pt bonded to 9 Pt, 0.0 Å deep: 70.72", "Pt bonded to 12 Pt, 2.3 Å deep: 71.01"], "structure": {"about": "In Å, with z along the outward normal. The atoms with lines are numbered, and the rest of the species and the slab's nearest atoms follow.", "cell_ang": [[11.102, 0.0, 0.0], [-5.551, 9.615, 0.0], [0.0, 0.0, 19.0]], "atoms": ["Cl1 0.00 0.00 0.00", "Pt2 0.00 -1.72 -1.76", "Pt3 4.20 0.81 -1.60", "H 4.25 0.80 -0.06", "Pt 1.48 0.87 -1.76", "Pt -1.49 0.87 -1.76", "Pt 0.00 -3.17 -4.01", "Pt 6.90 0.82 -1.75", "Pt -1.41 -4.04 -1.75", "Pt 1.40 -4.04 -1.75", "Pt 5.55 3.22 -1.74", "Pt 5.55 -1.61 -1.75", "Pt 2.81 -1.62 -1.79", "Pt -2.82 -1.61 -1.79", "Pt 1.38 -0.79 -4.04", "Pt -1.39 -0.79 -4.04", "Pt 2.79 3.26 -1.74", "Pt 2.77 1.59 -3.98", "Pt 5.53 1.61 -4.02", "Pt 4.17 -0.77 -4.02"]}, "run_times": ["the ground state of a slab in VASP, in PBEsol and then RPBE and then r²SCAN (66 atoms): 1,540 s on 16 vCPUs (AMD EPYC).", "a core hole of a slab in VASP, in PBEsol and then RPBE and then r²SCAN, 3 runs (66 atoms): 1,613 to 2,439 s each on 16 vCPUs (AMD EPYC, Intel Xeon)."]}